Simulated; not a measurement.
{"formula": "ZnBeGe2N4", "space_group": "I-4", "property": "point defect", "of": {"defect": "interstitial H"}, "method": {"name": "HSE06 supercell at one k-point, with the atoms held where r²SCAN left them after a search in PBEsol, and corrected for its size", "program": "VASP 6.6.1, with our DFT code for the band gap and the permittivities, and pydefect 0.10.1 for the correction", "known_error": "Hydrogen's levels were 0.09 eV from measured ones on average in eight semiconductors, though in wide gaps it came out deep where a shallow state is also seen."}, "notes": ["Charges from +1 to −1 were calculated, in a supercell of 80 atoms whose images lie 9.7 Å apart. There, at one mean-value k-point, away from Γ, VASP relaxed ten defect structures with PBEsol, and then, with r²SCAN, the best at each charge that the defect held. A relaxation stops, often at its first step in the second functional, once it is predicted to gain under 4 meV more in the first or 8 meV in the second, and that gain is counted. One that runs out of steps may have up to 50 meV left. The size correction (after Kumagai and Oba) uses a static permittivity of 9.7 to 9.8 by axis.", "Only its likeliest places were calculated, so a lower one may have been missed. Only the nearest neighbours are listed, so longer bonds may be left out.", "The remaining notes are on the crystal's structure and ground state.", "The gap in r²SCAN is typically 20 to 30% too narrow, by our tests."], "caution": "Some of these results are doubtful; see the notes after them.", "values": {"host_band_gap_eV": 3.83, "stable_charges": [1, -1], "transition_levels": [{"charges": "+1/-1", "above_valence_band_eV": 3.23, "below_conduction_band_eV": 0.59}]}, "structure": {"cell": {"a": 4.352, "c": 8.648}, "sites": [["Zn", "2a", 0, 0, 0], ["Be", "2c", 0, 0.5, 0.25], ["Ge", "2b", 0, 0, 0.5], ["Ge", "2d", 0, 0.5, 0.75], ["N", "8g", 0.2286, 0.2429, 0.3658]], "relaxed_in": "r²SCAN", "starting_structure": "a calculated one from the Open Quantum Materials Database"}, "ground_state": {"method": "r²SCAN", "program": "our DFT code", "energy_above_hull_meV_per_atom": 38, "magnetic_order": "none"}, "notes_on_the_results": {"notes": ["VASP then ran HSE06 on three of the defect's structures and on the perfect cell, with the atoms held. Those are the states that were stable in r²SCAN or might become so, and the hybrid hasn't tested any other charge. The valence-band top is the perfect cell's highest level, moved by r²SCAN's step from its k-point to the true top, and the gap of 3.8 eV is HSE06's by our DFT code.", "As the Fermi level rises through the gap, the defect's charge goes from +1 to −1. (+1/−1) lies 3.23 eV above the valence-band top and 0.59 eV below the conduction-band bottom. It takes more than one electron at once (negative U), and there the charge 0 lies 0.56 eV higher by a hydrogen-like estimate.", "Counting from the valence-band top, the study from r²SCAN's energies, in the same gap, has (+1/−1) at 3.16 eV.", "At a charge of +1, it has 1 N at 1.03 Å. At a charge of −1, it has 2 Ge at 1.69 to 1.74 Å, 1 Zn at 1.83 Å and 1 Be at 1.97 Å.", "HSE06 often makes so wide a gap too narrow, by a few tenths of an eV or, in the widest, by over 2 eV, so levels may lie further from one edge or both than is given, and one just inside the true gap may be missed."]}, "run_times": {"this_property": ["Our DFT code, r²SCAN single point (8 atoms, 128 k-points): 4 s on 4 vCPUs (AMD EPYC 9R45).", "Our DFT code, HSE06 single point (8 atoms, 128 k-points): 15 s on 16 vCPUs (AMD EPYC).", "Our DFT code, r²SCAN single point with band energies (8 atoms, 245 k-points, bands at 4 k-points): 8 s on 4 vCPUs (AMD EPYC).", "Our DFT code, r²SCAN DFPT Γ-point phonons, permittivity and Born charges with their ground state (8 atoms, 6×6×6 k-mesh, further k-points of its own for the field's response): 18 s on 16 vCPUs (AMD EPYC).", "pydefect, finite-size charge corrections, 15 runs: 2 to 4 s each on 4 vCPUs (AMD EPYC), summing to 33 s.", "Its runs, timed or not, include those on the perfect crystal, and the semilocal search for the defect's structures."]}}